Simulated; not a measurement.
{"formula": "ZnCo2O4", "space_group": "Fd-3m", "property": "relaxed structure and ground state", "method": {"name": "r²SCAN+U (U = 2.3 eV on Co)", "program": "dft", "in_general": "The crystal is relaxed with density functional theory in a plane-wave PAW code, using r²SCAN+U, with spin. That is r²SCAN, a meta-GGA functional, with Dudarev's U of 1.4 eV on Ti, 1 eV on V, 1 eV on Cr, 1.7 eV on Mn, 2.5 eV on Fe, 2.3 eV on Co, 2.4 eV on Ni, 2.7 eV on Mo and 3 eV on W. DFT starts from a learned potential's guess (PET-MAD or PET-OMat) where that lies near the starting structure, and from the starting structure too where the guess goes far. A few collinear magnetic orders are tried wherever a moment survives, and the relaxation keeps the starting symmetry unless such an order, or an order of the orbitals, lowers it. All this is at 0 K, for perfectly ordered crystals, without zero-point energy, spin–orbit coupling or long-range dispersion forces. Each U acts on the metal's d orbitals, made orthogonal to its neighbours' orbitals. Shinagawa et al. fitted the values to oxides' enthalpies and cathodes' voltages (2026, arXiv:2611.35542), and we refitted V's and Fe's to measured enthalpies, since theirs act on other orbitals and are too strong on these. With a U the d electrons can settle in several states. So where a magnetic ion's electrons have a choice of orbitals, or a magnet has little or no gap, the DFT code searches for the lowest state within the cell. Where its orbitals have less symmetry than the crystal, the atoms are free to follow. Bonding puts some charge into orbitals that are formally empty, most often under 0.4 of an electron for each orbital and spin, but up to about 0.75 in those that point at the anions around trivalent or tetravalent Mn or Ni. So a d shell's printed occupations add up to more than its ion's count, by about 0.3 for a divalent ion in an oxide, 1 for a trivalent one, 2 for a tetravalent one, and 2 to 4.5 where it is formally empty.", "caveats": ["The reference energies of O₂, F₂, Cl₂ and each metal with a U, and most values of U, were fitted to measured formation enthalpies, which may have included this crystal's."]}, "structure": {"origin_choice": 2, "cell": {"a": 8.068}, "sites": [["Zn", "8a", 0.125, 0.125, 0.125], ["Co", "16d", 0.5, 0.5, 0.5], ["O", "32e", 0.2638, 0.2638, 0.2638]], "relaxed_in": "r²SCAN+U (U = 2.3 eV on Co)", "starting_structure": "a calculated one from the Materials Project", "before_relaxation": {"space_group": "Fd-3m", "origin_choice": 2, "cell": {"a": 8.067}, "sites": [["Zn", "8a", 0.125, 0.125, 0.125], ["Co", "16d", 0.5, 0.5, 0.5], ["O", "32e", 0.2641, 0.2641, 0.2641]]}}, "values": {"volume_Å3_per_atom": 9.38, "density_g_per_cm3": 6.25, "formation_energy_eV_per_atom": -1.439, "band_gap_eV": 2.62, "least_direct_gap_eV": 2.69, "magnetic_order": "none"}, "notes_on_the_results": {"notes": ["Relaxed ZnCo₂O₄: space group Fd-3m, 14 atoms in the primitive cell, 9.38 Å³ per atom, 6.25 g/cm³", "Neighbours: Zn has 4 O at 1.94 Å [ZnO₄ tetrahedron]. Co has 6 O at 1.91 Å [CoO₆ octahedron, angles 83 to 97°]. O has 3 Co at 1.91 Å and 1 Zn at 1.94 Å. The shortest Co–Co distance is 2.85 Å, Zn–Co 3.34 Å and Zn–Zn 3.49 Å.", "Formation energy: −1.439 eV per atom, from hcp Zn (space group P6_3/mmc), Co's fitted energy and O₂'s fitted energy.", "Magnetism: no moments.", "This is the lowest state found from five collinear starts. With each relaxed and with the full k-points, this state lies 601 meV per Co below parallel spins.", "Occupations of the d shells' natural orbitals, out of 1 for each spin, with U = 2.3 eV on Co: Co, 0.99 × 3, 0.33 × 2 in both spins.", "A run that starts from free atoms' orbitals, with high parallel spins, ends instead in a metal with moments of 2.9 μB. That lies 343 meV per atom above the lowest state that a search of the orbitals finds, with both on a starting guess that a learned potential had relaxed and DFT hadn't.", "Band gap (r²SCAN+U): 2.62 eV, indirect, from a point near k = (0.68, 0.68, 0) to a point near k = (0.89, 0, 0). The least direct gap is 2.69 eV, at a point near k = (0.89, 0, 0). Here k is in the reciprocal axes of the conventional cell."]}, "run_times": {"this_calculation": ["r²SCAN+U single point, 16 runs: from 3 s (14 atoms, 4×4×4 k-mesh, light settings) to 63 s (14 atoms, 5×5×5 k-mesh, spin-polarised, light settings) on 4 vCPUs (AMD EPYC), summing to 5.2 min.", "r²SCAN+U single point (28 atoms, 150 k-points, spin-polarised): 33 s on 16 vCPUs (AMD EPYC).", "r²SCAN+U search for the lowest filling of the orbitals, 2 runs (14 atoms, spin-polarised, light settings): 2.0 min (3×3×3 k-mesh) and 4.6 min (16 k-points) on 4 vCPUs (AMD EPYC).", "r²SCAN+U relaxation, 2 runs (14 atoms): 6 s (4×4×4 k-mesh, 5 steps) and 50 s (5×5×5 k-mesh, spin-polarised, 11 steps) on 4 vCPUs (AMD EPYC).", "r²SCAN+U relaxation, 4 runs (spin-polarised): from 17 s (14 atoms, 5×5×5 k-mesh, 5 steps) to 52 s (14 atoms, 288 k-points, 2 steps) on 16 vCPUs, summing to 2.3 min.", "r²SCAN+U single point with band energies, 3 runs (14 atoms, 7×7×7 k-mesh): from 5 s (bands at 13 k-points) to 7 s (bands at 34 k-points) on 4 vCPUs (AMD EPYC), summing to 17 s.", "Together these used 98 vCPU-minutes."]}}